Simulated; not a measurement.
{"formula": "La3Co2Sn3", "space_group": "C2/m", "property": "Mössbauer parameters", "of": {"nucleus": "119Sn"}, "method": {"name": "r²SCAN", "program": "dft", "known_error": "In our tests its isomer shifts missed 27 measured ones by 0.12 mm/s on average, and its splittings were typically a quarter off, and too large for tin(II)."}, "notes": ["The parameters are for atoms at rest. Velocities are for the γ ray of 23.87 keV. The splitting has the sign of eQVzz, for the excited level's tabulated quadrupole moment Q of −132 mb (Stone, IAEA, INDC(NDS)-0833, 2021). A site's number counts its element's sites in the structure's order.", "The hyperfine field rests on the calculated magnetic order, leaves out its orbital and dipolar parts, and isn't given as a value. At Sb in Pd₂MnSb it was 15% too large (Phys. Rev. C 13, OSTI 7362589).", "The isomer shift is against CaSnO₃ or SnO₂, from the density at the nucleus by a straight line that is fitted to the measured shifts of 27 sites. How well it ranks similar crystals hasn't been tested.", "Spin–orbit coupling is left out, which can move the gradients at and beside Sn. In our tests it moved some heavy elements' by next to nothing, and Bi's in Bi₂Se₃ by over half.", "The gradients are those of the magnetic state, whose order, uneven filling of the orbitals or slight distortion can give a site a gradient or an asymmetry that the structure's symmetry forbids.", "Where the asymmetry is near 1, the signs and Vzz's axis say little.", "The remaining notes are on the crystal's structure and ground state.", "r²SCAN puts the magnetic metals Cr, Fe and Co too low in energy beside many of their compounds, so one that has been made can seem unstable, most of all where that element is among its competing phases."], "caution": "The crystal's structure or ground state is in some doubt; see the notes after the results.", "structure": {"cell": {"a": 17.08, "b": 4.573, "c": 5.138, "beta": 98.53}, "sites": [["La", "2a", 0, 0, 0], ["La", "4i", 0.1685, 0, 0.578], ["Co", "4i", 0.2131, 0, 0.1], ["Sn", "2d", 0, 0.5, 0.5], ["Sn", "4i", 0.3548, 0, 0.9479]], "relaxed_in": "r²SCAN", "starting_structure": "a calculated one from the Alexandria database"}, "values": {"sites": {"Sn1": {"isomer_shift_mm_per_s": 2.22, "quadrupole_splitting_mm_per_s": 2.01, "Vzz_1e21_V_per_m2": -23.5, "asymmetry": 0.46, "Vzz_axis": "along b", "contact_hyperfine_field_T": null}, "Sn2": {"isomer_shift_mm_per_s": 1.79, "quadrupole_splitting_mm_per_s": 1.3, "Vzz_1e21_V_per_m2": -13.8, "asymmetry": 0.92, "Vzz_axis": "along b", "contact_hyperfine_field_T": null}}, "mean_isomer_shift_mm_per_s": 1.93}, "ground_state": {"method": "r²SCAN", "program": "dft", "energy_above_hull_meV_per_atom": 160, "magnetic_order": "antiferromagnetic", "kind_of_order_is_decided_in_this_method": false}, "notes_on_the_results": {"notes": ["At Sn1 the calculation gives a contact hyperfine field of size 14.7 T.", "At Sn2 the calculation gives a contact hyperfine field of size 2.6 T.", "By Löwdin's projections, Sn1's valence shell holds 1.50 s and 2.82 p electrons, of which the p orbital along the axis of Vzz holds 1.13 electrons, and the two across it 0.84 each on average; Sn2's valence shell holds 1.37 s and 2.97 p electrons, of which the p orbital along the axis of Vzz holds 1.05 electrons, and the two across it 0.96 each on average. These counts move charge from anions to cations, so they compare only between sites with like neighbours, and to about 0.03 electron. In our tests such counts followed large changes of a gradient, but not always those of about 10%. In a few test crystals an s electron was worth about +3.6 mm/s of shift, and a p electron −0.4.", "The remaining notes are on the crystal's structure and ground state.", "The magnetic order is undecided, since the lowest states are too close to rank with confidence. DFT often gives a metal weak moments that the real one lacks, so this one's may not be real."]}, "run_times": {"this_property": ["r²SCAN single point with electric field gradients, 2 runs (16 atoms, spin-polarised): 2.1 min (240 k-points) and 3.8 min (480 k-points) on 16 vCPUs (AMD EPYC).", "r²SCAN single point (16 atoms, 240 k-points, spin-polarised): 2.9 min on 16 vCPUs (AMD EPYC).", "Together these used 2.4 vCPU-hours."]}}